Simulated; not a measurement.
{"formula": "Ag5PS4Cl2", "space_group": "Amm2", "property": "phonon spectrum", "method": {"name": "harmonic phonons by finite displacements in r²SCAN", "program": "The DFT code for the forces and phonopy 4.13 for the dynamical matrices, with our own scripts for the force constants, their interpolation and the sums", "known_error": "In our tests of r²SCAN on insulators without moments, the highest optical frequency at Γ, without any longitudinal shift, was typically 1.3% from the measured one (91 crystals) and the entropy at 298 K 1.2% (62), with nine in ten within about 6 and 4%, but one soft polar mode was 30% too low. Those tests had phonopy's usual interpolation, and not this one, which hasn't been tested against measurement. It's least sure for the softest sound waves, which it can make too stiff or too soft, and so for the displacements, above all in layers, chains or molecules."}, "notes": ["The force constants are from frozen waves at 6 distinct wavevectors, on a superlattice that is at least 12 Å across.", "The LO–TO splitting is from Born charges and ε∞ found by perturbation theory with r²SCAN.", "The optical frequencies at Γ are without the shift of the longitudinal modes.", "The sums over the modes are given whether or not the crystal survives to each temperature, and leave out anharmonicity and thermal expansion.", "An instability between the calculated wavevectors could be missed, as could a weak one to a uniform strain.", "The Debye temperature is that of a Debye spectrum with the same mean frequency, and can lie far from the usual one, which rests on the sound waves.", "Wavevectors q are in the reciprocal axes of the conventional cell. After ≡ comes the shortest equivalent one.", "The remaining notes are on the crystal's structure and ground state.", "r²SCAN puts Cu's and Ag's filled d levels too high, so such a compound's gap is typically 0.6 to 1.1 eV too narrow, and can close."], "values": {"has_imaginary_modes": false, "highest_frequency_cm-1": 525, "optical_frequencies_at_gamma_cm-1": [22, 24, 33, 36, 41, 42, 42, 69, 72, 77, 83, 86, 88, 109, 118, 138, 156, 166, 189, 195, 199, 204, 211, 212, 253, 264, 272, 286, 292, 393, 480, 502, 510], "highest_longitudinal_frequency_at_gamma_cm-1": 525, "frequencies_at_zone_boundary_cm-1": {"q = (0, 0, 1) ≡ (0, 1, 0)": [15, 17, 29, 29, 35, 42, 44, 48, 48, 55, 55, 61, 74, 78, 90, 97, 127, 129, 142, 164, 185, 185, 194, 206, 208, 214, 218, 248, 260, 269, 281, 283, 392, 505, 512, 518], "q = (1/2, 0, 0)": [15, 23, 26, 32, 35, 36, 37, 37, 43, 58, 67, 72, 74, 85, 86, 93, 110, 112, 150, 157, 181, 189, 198, 202, 206, 207, 215, 253, 265, 272, 285, 292, 391, 480, 503, 522], "q = (1/2, 1/2, 1/2)": [17, 27, 27, 31, 37, 39, 44, 44, 49, 52, 69, 69, 78, 82, 83, 95, 116, 123, 162, 170, 186, 189, 189, 198, 204, 208, 209, 247, 260, 274, 283, 288, 389, 494, 509, 517], "q = (1/2, 0, 1) ≡ (1/2, 1, 0)": [18, 25, 30, 34, 37, 38, 44, 45, 46, 55, 58, 65, 76, 84, 86, 101, 128, 140, 162, 166, 176, 181, 196, 205, 208, 209, 219, 250, 260, 269, 280, 281, 390, 506, 508, 518], "q = (0, 1/2, 1/2)": [22, 23, 25, 35, 39, 39, 40, 46, 48, 53, 59, 70, 76, 78, 82, 96, 111, 139, 142, 170, 171, 188, 190, 200, 201, 214, 218, 244, 259, 275, 285, 290, 392, 497, 505, 522]}, "dispersion_cm-1": {"(ζ, 0, 0)": {"ζ = 0": [0, 0, 0, 24, 31, 33, 36, 41, 42, 43, 69, 72, 77, 84, 86, 88, 109, 118, 147, 156, 166, 189, 195, 201, 211, 212, 218, 253, 264, 272, 286, 292, 393, 480, 510, 518], "ζ = 1/4*": [9, 17, 26, 31, 33, 36, 37, 40, 44, 46, 62, 75, 78, 83, 87, 90, 108, 116, 152, 154, 173, 189, 197, 202, 207, 212, 217, 253, 264, 272, 285, 292, 392, 480, 507, 520], "ζ = 1/2": [15, 23, 26, 32, 35, 36, 37, 37, 43, 58, 67, 72, 74, 85, 86, 93, 110, 112, 150, 157, 181, 189, 198, 202, 206, 207, 215, 253, 265, 272, 285, 292, 391, 480, 503, 522]}, "(0, ζ, 0)": {"ζ = 0": [0, 0, 0, 22, 24, 33, 37, 41, 42, 42, 69, 73, 77, 83, 86, 102, 109, 118, 138, 156, 169, 189, 195, 199, 204, 211, 215, 253, 264, 272, 286, 294, 393, 502, 506, 510], "ζ = 1/2*": [13, 21, 24, 27, 31, 33, 42, 44, 45, 55, 63, 63, 76, 81, 84, 102, 118, 126, 131, 172, 175, 179, 198, 201, 204, 213, 218, 250, 262, 270, 284, 289, 393, 504, 509, 514], "ζ = 1": [15, 17, 29, 29, 35, 42, 44, 48, 48, 55, 55, 61, 74, 78, 90, 97, 127, 129, 142, 164, 185, 185, 194, 206, 208, 214, 218, 248, 260, 269, 281, 283, 392, 505, 512, 518]}, "(0, 0, ζ)": {"ζ = 0": [0, 0, 0, 22, 24, 33, 36, 42, 42, 44, 69, 72, 77, 83, 88, 91, 116, 126, 138, 156, 166, 195, 196, 199, 204, 211, 212, 253, 264, 272, 287, 292, 393, 480, 502, 525], "ζ = 1/2*": [19, 23, 24, 36, 40, 40, 41, 43, 47, 58, 62, 69, 71, 73, 90, 90, 115, 141, 144, 168, 171, 184, 187, 203, 208, 212, 216, 244, 260, 275, 286, 288, 392, 496, 505, 522], "ζ = 1": [15, 17, 29, 29, 35, 42, 44, 48, 48, 55, 55, 61, 74, 78, 90, 97, 127, 129, 142, 164, 185, 185, 194, 206, 208, 214, 218, 248, 260, 269, 281, 283, 392, 505, 512, 518]}}, "density_of_states": {"bin_width_cm-1": 40, "percent_of_modes": [17, 20, 10, 6, 12, 11, 8, 6, 0, 3, 0, 0, 8, 1]}, "mean_frequency_cm-1": 168, "mean_frequency_by_element_cm-1": {"Ag": 65, "P": 382, "S": 251, "Cl": 152}, "debye_temperature_of_the_mean_frequency_K": 322, "widest_gap_cm-1": 95, "branch_groups": [{"branches": 27, "range_cm-1": [0, 219], "kinetic_energy_percent": {"Ag": 55, "Cl": 22, "S": 20}}, {"branches": 5, "range_cm-1": [244, 294], "kinetic_energy_percent": {"S": 90}}, {"branches": 1, "range_cm-1": [389, 393], "kinetic_energy_percent": {"S": 99}}, {"branches": 3, "range_cm-1": [480, 525], "kinetic_energy_percent": {"P": 63, "S": 37}}], "zero_point_energy_meV_per_atom": 31.2, "vibrational_free_energy_meV_per_atom": {"50 K": 29, "100 K": 22, "200 K": -5, "298 K": -42, "600 K": -199, "1000 K": -465}, "vibrational_entropy_J_per_K_mol_atoms": {"50 K": 9.5, "100 K": 18.8, "200 K": 31.9, "298 K": 40.8, "600 K": 57.4, "1000 K": 70.0}, "isochoric_heat_capacity_J_per_K_mol_atoms": {"50 K": 10.6, "100 K": 16.3, "200 K": 21.3, "298 K": 23.0, "600 K": 24.4, "1000 K": 24.7}, "isochoric_specific_heat_at_298_K_J_per_g_K": 0.359, "mean_on_site_force_constant_N_per_m": {"Ag": 43, "P": 318, "S": 144, "Cl": 55}, "rms_displacement_along_one_axis_at_298_K_Å": {"Ag": 0.222, "P": 0.113, "S": 0.134, "Cl": 0.181}, "rms_displacement_along_one_axis_at_0_K_Å": {"Ag": 0.06, "P": 0.048, "S": 0.055, "Cl": 0.066}, "rms_displacement_by_axis_at_298_K_Å": {"Ag": {"a": 0.204, "b": 0.22, "c": 0.24}, "P": {"a": 0.112, "b": 0.111, "c": 0.116}, "S": {"a": 0.13, "b": 0.134, "c": 0.136}, "Cl": {"a": 0.155, "b": 0.216, "c": 0.164}}}, "structure": {"cell": {"a": 7.419, "b": 11.22, "c": 6.211}, "sites": [["Ag", "2a", 0, 0, 0], ["Ag", "8f", 0.2803, 0.1945, 0.4562], ["P", "2b", 0.5, 0, 0.0547], ["S", "4c", 0.272, 0, 0.2467], ["S", "4e", 0.5, 0.1463, 0.8524], ["Cl", "4d", 0, 0.1698, 0.7053]], "relaxed_in": "r²SCAN", "starting_structure": "a measured one from the Crystallography Open Database"}, "ground_state": {"method": "r²SCAN", "program": "dft", "energy_above_hull_meV_per_atom": 0, "magnetic_order": "none"}, "notes_on_the_results": {"notes": ["For the interpolation, each force constant, apart from the dipoles' part, which is summed by Ewald's method, is shared among its pair's periodic images, with weights that fall as the seventh power of their distance, and the shares are then adjusted to meet Born and Huang's conditions of rotational invariance and zero stress. That leaves the modes at the superlattice's own wavevectors as they were calculated.", "The zone's boundary is listed only where a wave doubles the cell. The softest mode there has 99% of its kinetic energy on Ag. Ag moves furthest.", "The dispersion's lines are in the reciprocal axes of the conventional cell, and run from Γ up to the wave that doubles the primitive cell. A point with * is interpolated, which is least sure for the lowest branches, and can make a real mode imaginary, or an imaginary one real. At ζ = 0 the longitudinal modes have their shift for that direction."]}, "run_times": {"this_property": ["r²SCAN single point, 93 runs: from 11 s (12 atoms, 128 k-points) to 43 s (24 atoms, 64 k-points) on 16 vCPUs, summing to 35 min.", "r²SCAN DFPT permittivity and Born charges with their ground state (12 atoms, 72 k-points, further k-points of its own for the field's response): 28 s on 16 vCPUs (AMD EPYC).", "phonopy, phonon spectrum and thermal properties from given force constants (12 atoms): 3 s on 4 vCPUs (AMD EPYC).", "phonopy, phonon spectrum and thermal properties from given force constants (12 atoms): 19 s on 1 vCPU (Intel Xeon).", "phonopy, phonon density of states from given force constants (12 atoms): 7 s on 1 vCPU (Intel Xeon).", "phonopy, phonon dispersion from given force constants (12 atoms): 1 s on 1 vCPU (Intel Xeon).", "Together these used 9.5 vCPU-hours."]}}